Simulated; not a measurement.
{"formula": "NbB", "space_group": "Cmcm", "property": "core-level shift in X-ray photoemission", "of": {"line": "B 1s", "reference": "ZrB₂, in space group 191"}, "method": {"name": "r²SCAN without spin–orbit coupling, with a core electron lifted to the Fermi level on one atom in a supercell of 48 atoms, and the valence electrons relaxed (ΔSCF). Our own script subtracts the reference crystal's result", "program": "VASP 6.6.1", "known_error": "In our tests on 43 lines of metals it missed the measured shifts by 0.3 eV on average, and Pd's and Pt's in intermetallics were about 0.6 too high."}, "notes": ["A positive shift is a higher binding energy than the reference's. The initial-state part is from the level's depth in the ground state, and the screening part is positive where the hole is screened less well than in the reference. Satellites, vibrations and surfaces are left out.", "The level's depth is from the crystal's own cell, and the screening part from two runs of the supercell with the same settings, with the hole and without. There the hole's atom is a species of its own, and the others may have softer PAW files.", "The reference was calculated at its measured structure."], "structure": {"cell": {"a": 3.299, "b": 8.744, "c": 3.166}, "sites": [["Nb", "4c", 0, 0.1453, 0.25], ["B", "4c", 0, 0.4417, 0.25]], "relaxed_in": "r²SCAN", "starting_structure": "a measured one from the Crystallography Open Database"}, "values": {"binding_energy_from_the_fermi_level_eV": 187.71, "binding_energy_shift_eV": -0.19, "initial_state_part_eV": 0.0, "screening_part_eV": -0.19, "counted_from": "the Fermi level", "reference_counted_from": "the Fermi level"}, "ground_state": {"method": "r²SCAN", "program": "our DFT code", "energy_above_hull_meV_per_atom": 0, "magnetic_order": "none"}, "run_times": {"this_property": ["VASP, r²SCAN ground state with its core levels, 2 runs: 29 s (3 atoms, 8,379 k-points) and 69 s (4 atoms, 4,400 k-points) on 16 vCPUs (AMD EPYC).", "VASP, r²SCAN ΔSCF core-level binding energy from a ground state and a core-hole run, 2 runs (48 k-points): 7.0 min (48 atoms) and 12 min (81 atoms) on 16 vCPUs (AMD EPYC).", "Together these used 5.6 vCPU-hours.", "Its runs, timed or not, include those on its reference."]}}